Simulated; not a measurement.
{"property": "migration barrier of a dopant or an impurity", "host": "YF3", "host_structure": "orthorhombic", "guest": "Ti", "defect": "interstitial Ti", "charge": 4, "unpaired_electrons": 0, "choice_of_charge": "A rough first look in r²SCAN tried the charges +4, +3 and +2. This one was taken as the lowest of those over part of the gap. It needn't be the stable one at a given Fermi level.", "definition": "The highest point of the lowest path that was found on which the guest can travel without end in at least one direction, counted from the defect's lowest form (a form is a relaxed local minimum), at a fixed charge and spin. As for diffusion in equilibrium, the path needn't pass through that form, though a guest that starts there has to get out of it first. The guest may take a host atom's site while that atom stays beside it (within 3.3 Å for the lowest form, unless the path has a lower one, and about 4.6 Å on the way, or 0.3 Å more in the larger cell). It leaves out the energy to form the defect, and any trapping at others.", "method": "Plane-wave PAW DFT in our DFT code, on the host's r²SCAN lattice, with the supercell fixed and all atoms free. Forms were relaxed from many starts and joined by climbing-image elastic bands, in r²SCAN at 420 eV, in 64 sites with one mean-value k-point. The search then went on from its low forms and hops in 256 sites with the Γ point. In all it took 165 relaxations and 167 bands in r²SCAN. r²SCAN's barrier is from single points on the deciding structures, at 520 eV with one mean-value k-point. HSE06's adds to each of those the change from r²SCAN to HSE06 in the 64-site cell, where both relaxed the forms and the bands. HSE06 had no search of its own. The barrier has no spin polarisation. Single points at 420 eV, with the searches' k-points, then tested the lowest form and the highest saddle against r²SCAN's triplet and, if that lay under 2.5 eV above, against a start with opposite spins. Warnings about magnetism can come from those. A charged cell has a uniform background, and no correction, which would nearly cancel in a barrier. There is no zero-point, thermal, spin–orbit or added dispersion term.", "known_errors": "Against measured barriers of interstitials, r²SCAN missed 13 in covalent semiconductors, mostly silicon, by 0.11 eV on average (at worst 0.75 too low); 5 of H, Li and He in TiO₂, SnO₂ and In₂O₃ by 0.42 eV on average (at worst 1.15 too low); and 10 loosely measured ones, most in nitrides, by 0.43 eV on average (at worst 1.15 too low). HSE06 did about as well. None was of a halogen or in HfO₂, ZrO₂ or Al₂O₃, and a measured barrier can include trapping or be along a harder direction. The search can miss a lower form or path. A second one, with other random starts and twice the effort, moved 3 of 97 barriers by over 0.1 eV. VASP, on the same structures, came within 0.02 eV of 18 r²SCAN barriers of closed-shell defects in hosts with a gap, on average, and 0.11 at worst.", "migration_barrier_eV": {"r2SCAN": 1.43, "HSE06": 1.4}, "r2SCAN_barrier_is_for_travel": "along [0 1 0]", "directions": {"about": "These are r²SCAN's as relaxed, and those by extent count from form A. Directions and planes are in the conventional cell, and stand for their equivalents, which together may span more dimensions than one path does. All but the lowest had a lighter search, and so are upper bounds.", "r2SCAN_barriers_by_extent_of_travel_eV": {"along [0 1 0]": 1.43, "in all three dimensions": 1.72}}, "path": {"about": "Structures and energies here are r²SCAN's as relaxed, before the final single points, and energies count from form A. A letter stands for all of a form's copies by symmetry, and a hop may be taken either way. Up to five of the lowest forms are listed, with those on the path. Other atoms than those named may lie well off their sites.", "forms": {"A": {"r2SCAN_energy_eV": 0.0, "is": "Ti between the sites. Nearest to the guest are 7 F at 1.84 to 2.08 Å."}, "B": {"r2SCAN_energy_eV": 0.05, "is": "Ti between the sites. Nearest to the guest are 6 F at 1.84 to 1.86 Å."}, "C": {"r2SCAN_energy_eV": 0.08, "is": "Ti between the sites. Nearest to the guest are 8 F at 1.88 to 2.12 Å."}, "D": {"r2SCAN_energy_eV": 0.17, "is": "Ti between the sites. Nearest to the guest are 7 F at 1.89 to 2.09 Å."}, "E": {"r2SCAN_energy_eV": 0.2, "is": "Ti between the sites. Nearest to the guest are 7 F at 1.88 to 2.12 Å."}, "F": {"r2SCAN_energy_eV": 1.35, "is": "Ti between the sites. Nearest to the guest are 7 F at 1.81 to 2.02 Å."}, "G": {"r2SCAN_energy_eV": 1.36, "is": "Ti between the sites. Nearest to the guest are 8 F at 1.82 to 2.17 Å."}}, "hops": [{"hop": 1, "between": ["B", "A"], "largest_moves": "F by 0.6 Å", "r2SCAN_energies_along_it_eV": [0.05, 0.07, 0.09, 0.05, 0.0]}, {"hop": 2, "between": ["A", "D"], "largest_moves": "F by 1.3 Å", "r2SCAN_energies_along_it_eV": [0.0, 0.14, 0.39, 0.22, 0.17]}, {"hop": 3, "between": ["D", "F"], "largest_moves": "Ti by 1.9 Å and F by 1.5 Å", "r2SCAN_energies_along_it_eV": [0.17, 0.32, 0.46, 0.79, 1.14, 1.43, 1.36, 1.37, 1.37, 1.35], "is_the_highest": true}, {"hop": 4, "between": ["G", "F"], "largest_moves": "F by 0.5 Å, Ti by 0.4 Å, F by 0.4 Å and F by 0.4 Å", "r2SCAN_energies_along_it_eV": [1.36, 1.38, 1.38, 1.37, 1.35]}], "a_sequence_of_hops_that_repeats": [1, 1, 2, 3, 4, 4, 3, 2], "at_the_highest_saddle": "Nearest to the guest are 6 F at 1.80 to 1.95 Å.", "in_HSE06": "Its value is from another path than this one, which comes close in r²SCAN."}, "r2SCAN_as_relaxed_by_sites_in_the_supercell_eV": {"64": 1.67, "256": 1.43, "64, for the larger cell's form and saddle": 1.67}, "structures": {"about": "The cells are the host's r²SCAN ones. The atoms are those within 4.5 Å of the guest, in Å from it, as r²SCAN relaxed them. The saddle needn't lie beside the lowest form.", "space_group": "Pnma (62)", "conventional_cell_ang": [[6.374, 0.0, 0.0], [0.0, 6.862, 0.0], [0.0, 0.0, 4.377]], "supercell_ang": [[12.748, 0.0, -8.754], [-12.748, 0.0, -8.754], [0.0, 13.723, 8.754]], "lowest_form": ["Ti 0.00 0.00 0.00", "F 0.16 1.82 0.21", "F -0.28 -1.68 -0.77", "F -1.39 -0.39 1.18", "F 1.83 -0.43 0.11", "F -1.64 0.45 -0.93", "F 0.73 0.44 -1.76", "F 0.63 0.19 1.97", "Y 2.44 1.94 -0.77", "Y -1.02 1.90 2.40", "Y -2.58 -2.04 0.06", "Y 1.13 -2.10 2.29", "F -0.89 -2.91 1.39", "F -1.06 -0.48 -3.16", "Y -1.11 1.82 -2.74", "F 2.04 -2.95 0.35", "Y 0.75 -1.87 -3.01", "F 0.85 2.91 -2.03", "F -2.19 2.90 -0.95", "F -3.04 1.74 1.45", "F 3.18 1.62 1.42", "F 0.99 2.91 2.38", "F 2.82 -1.73 -2.08", "F -0.35 -1.71 3.78", "F -4.14 -0.45 0.18", "F 4.08 0.41 -0.86", "F -2.26 0.40 3.52", "F 3.22 -1.64 2.18", "F -1.14 3.84 1.34", "F -3.35 -1.73 -2.04", "Y 3.98 -1.78 -0.12", "F 2.08 3.86 0.18", "F 0.95 -3.86 -1.94", "F -1.17 -3.05 -3.03", "F -3.42 -1.84 2.23", "Y -4.12 1.72 -0.58"], "highest_saddle": ["Ti 0.00 0.00 0.00", "F 1.34 -0.68 -0.99", "F 1.21 0.89 1.06", "F -1.34 0.96 0.88", "F -0.99 -1.41 0.77", "F 0.01 1.48 -1.21", "F -1.41 -0.39 -1.30", "F 1.38 -1.33 1.49", "Y -0.42 -0.58 2.93", "F -0.17 -2.61 -1.64", "Y 0.13 -0.78 -3.03", "F 0.54 3.17 0.54", "F -0.14 1.67 2.88", "Y 3.31 -0.53 0.32", "F 2.93 1.60 -0.55", "Y -3.34 -0.45 0.35", "F 1.79 0.77 -2.89", "Y -1.57 3.16 -0.24", "F -2.54 -0.52 2.60", "F -3.29 1.62 -0.52", "F -0.23 -2.75 2.76", "F 2.93 -2.63 -0.45", "F 0.66 -3.90 0.42", "Y 1.76 2.97 -2.01", "F 2.02 -1.90 -2.91", "F -3.14 -2.48 -0.53", "F -1.36 0.71 -3.76", "Y -1.50 -4.03 -0.30", "Y 1.62 3.09 2.53", "F -2.51 3.00 1.83", "F 1.11 -0.48 4.30", "F -0.18 4.14 -1.69"]}, "warnings_in_any_run_including_those_set_aside": {"cutoff_below_recommended": "The cutoff of 420 eV is below the recommended 500 eV.", "changed_orbitals": "An atom's p, d or f electrons moved to other orbitals or atoms between two SCF runs.", "neb_end_point": "The first end point has a residual force of 0.0702 eV/Å, so the barrier from this end point is underestimated.", "neb_electronic_states": "The barrier may be based on energies from two different electronic states.", "barrier_in_doubt": "The path is highest at an end point, so it has no barrier, to the accuracy of force_tolerance."}, "run_times": ["a first look at one charge, with several r²SCAN relaxations side by side, in our DFT code (65 atoms): 189 s on 16 vCPUs (AMD EPYC).", "a stretch of the search, which is many r²SCAN relaxations and elastic bands, in our DFT code, 3 runs (65 to 257 atoms): 4,144 to 6,152 s each on 16 vCPUs (AMD EPYC).", "r²SCAN single point, in our DFT code, 2 runs (65 atoms): 20 to 21 s each on 16 vCPUs (AMD EPYC).", "r²SCAN single point, at the higher cutoff and on the finer mesh, in our DFT code, 7 runs (257 atoms): 82 to 105 s each on 16 vCPUs (AMD EPYC).", "relaxations in r²SCAN and then in HSE06, in our DFT code, 3 runs (65 atoms): 54 to 73 s each on 16 vCPUs (AMD EPYC).", "elastic bands in r²SCAN and then in HSE06, with their ends' relaxations, in our DFT code, 4 runs (65 atoms): 194 to 376 s each on 16 vCPUs (AMD EPYC).", "HSE06 single point, in our DFT code (65 atoms): 35 s on 16 vCPUs (AMD EPYC).", "r²SCAN single points that test a closed shell against spin-polarised states, in our DFT code, 3 runs (65 to 257 atoms): 48 to 248 s each on 16 vCPUs (AMD EPYC)."]}